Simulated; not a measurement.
{"formula": "RbKBeH4", "space_group": "Cmcm", "property": "spin–orbit splittings at the band edges", "method": {"name": "r²SCAN with spin–orbit coupling", "program": "dft", "known_error": "In our tests on 11 semiconductors with no atom heavier than tellurium, r²SCAN's split-off energies were typically 5% under the measured ones (in Carrier and Wei, arXiv:cond-mat/0403409), while its gaps are usually too narrow, and its spin splittings have had only one test against measurement (Sakano et al., arXiv:1205.3005)."}, "notes": ["The bands, and so the gap, were made self-consistent with spin–orbit coupling, with no atom moved.", "The crystal has an inversion, which with time reversal keeps every level twofold, so no band's spins are split.", "Coordinates of k are in the reciprocal axes of the conventional cell.", "The remaining notes are on the crystal's structure and ground state.", "The gap in r²SCAN is typically 20 to 30% too narrow, by our tests."], "values": {"r²SCAN_gap_without_the_coupling_eV": 4.79, "r²SCAN_gap_with_the_coupling_eV": 4.79, "valence_top_at": "Γ", "conduction_bottom_at": "zone-boundary point k = (0, 1, 0)", "valence_spin_splitting_meV": 0, "valence_spin_splitting_coefficient_α_eV_Å": 0, "conduction_spin_splitting_meV": 0, "conduction_spin_splitting_coefficient_α_eV_Å": 0}, "structure": {"cell": {"a": 5.281, "b": 9.766, "c": 9.032}, "sites": [["Rb", "4a", 0, 0, 0], ["K", "4c", 0, 0.2967, 0.25], ["Be", "4c", 0, 0.6328, 0.25], ["H", "8f", 0, 0.2812, 0.6166], ["H", "8g", 0.2219, 0.5479, 0.25]], "relaxed_in": "r²SCAN", "starting_structure": "a calculated one from the Alexandria database"}, "ground_state": {"method": "r²SCAN", "program": "dft", "energy_above_hull_meV_per_atom": 40, "magnetic_order": "none"}, "notes_on_the_results": {"notes": ["Without the coupling, the valence edge at Γ has three levels within 296 meV. With it, the second pair of levels there lies 288 meV lower than the first, and the third 300 meV lower. The closest fit to one threefold level has a split-off energy of 16 meV. That doesn't count as a value, since unrelated levels can fit so small an energy by chance.", "Without the coupling, the conduction edge isn't a threefold level that lies clear of the other bands, so it gets no split-off energy."]}, "run_times": {"this_property": ["r²SCAN+SOC single point with band energies (14 atoms, 48 k-points, with a search for the band edges over many further k-points): 10 s on 16 vCPUs (Intel Xeon)."]}}